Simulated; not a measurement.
{"material": "amorphous Hf₀.₆Sr₀.₄O₁.₆ on 4H-SiC", "family": "amorphous insulators on GaN and silicon carbide", "design": {"channel": "4H-SiC", "host": "Hf", "guest": "Sr", "share": 0.4, "nitrogen": 0}, "what": "one cell of amorphous Hf₀.₆Sr₀.₄O₁.₆", "formula": "Hf24Sr16O64", "method": "Quenched from the melt with the learned potential PET-MAD, which also gave the vibrations, and relaxed with its cell in r²SCAN (our DFT code). The gap with vibrations is from one snapshot, so its difference from the gap at rest is noisy. A gap is at Γ. It passes over one filled level for every 20 anions, and up to as many empty ones that are spread over fewer than ten atoms. The optical permittivity is from r²SCAN in VASP.", "check_against_measurements": {"summary": "Barriers for holes were compared with 18 photoemission values from three groups, mostly of simple oxides on GaN. A change of insulator within one group's values was 0.63 eV off, against 1.03 eV for predicting no change, but among the metal oxides alone it was hardly better than predicting no change. Barriers for electrons failed the same check (1.6 eV off, no better than no change), and oxynitrides, the interface's own dipole and the other properties are unchecked.", "properties": {"barrier for holes": {"bar": "missed, with an error in a change of 0.63 eV, where 0.5 was allowed and predicting no change gives 1.03", "least_change_taken_as_resolved": "0.65 eV"}}, "failed": {"barrier for electrons": "an error in a change of 1.63 eV, against a bar of 0.50 and 1.60 for predicting no change"}}, "known_limit": "Against 12 measured cases on GaN and SiC, ten of this method's conduction edges were within about 0.8 eV, as often high as low. MgO's was about 3 eV too low, and that of an oxide of Al and Ti 1.5 eV too high. So a change in the barrier for electrons between insulators was no better than predicting none.", "caveats": ["By our own rule, a cell is partly crystallised if its cations' strongest Bragg peak is over half a perfect crystal's. Glassy ones have 0.15 to 0.4 of it, and some lie between.", "The hybrid's gaps of these glasses can miss those of real films by about 2 eV either way. Silica's is 9.9 eV against a measured 8.9 (Afanas'ev and Stesmans, 2000), and MgO's barriers on GaN are 2.3 eV for holes and 0.1 for electrons, against a measured 1.2 and 2.8 (Supardan and colleagues, 2019)."], "quench_ps": 14.4, "partly_crystallised": false, "density_g_cm3": 6.849, "optical_permittivity_zz": 3.519, "gap_ev": {"r2scan": 4.146, "hse06": 5.142, "dielectric_dependent_pbe0": 6.195, "dielectric_dependent_pbe0_with_vibrations": 5.869}, "cations": {"Hf": {"anions_around": 5.875, "median_bond_angstrom": 2.085}, "Sr": {"anions_around": 6.25, "median_bond_angstrom": 2.557}}, "largest_force_left_ev_angstrom": 0.063, "structure_from_learned_potential": {"lattice_angstrom": [[11.739, 0.0, 0.0], [0.0, 11.739, 0.0], [0.0, 0.0, 11.739]], "sites_fractional": [["O", 0.3449, 0.7568, 0.424], ["Hf", 0.9621, 0.4395, 0.5994], ["Hf", 0.0883, 0.6257, 0.7318], ["Hf", 0.0158, 0.8949, 0.2785], ["O", 0.3963, 0.9464, 0.7816], ["O", 0.835, 0.7948, 0.7799], ["O", 0.8861, 0.5377, 0.9895], ["Hf", 0.4479, 0.8933, 0.4165], ["Hf", 0.2487, 0.0205, 0.8313], ["Sr", 0.4506, 0.7605, 0.7341], ["O", 0.213, 0.108, 0.1437], ["O", 0.0086, 0.4666, 0.4289], ["Hf", 0.8451, 0.7487, 0.6067], ["Sr", 0.4595, 0.3289, 0.5165], ["O", 0.3207, 0.3255, 0.3565], ["O", 0.4131, 0.5051, 0.0584], ["O", 0.3873, 0.7959, 0.1241], ["O", 0.5564, 0.7421, 0.3864], ["Hf", 0.7167, 0.8009, 0.3715], ["O", 0.9043, 0.3054, 0.0573], ["Sr", 0.7924, 0.9068, 0.0536], ["Hf", 0.9704, 0.916, 0.7869], ["O", 0.7158, 0.6439, 0.6917], ["O", 0.0528, 0.7446, 0.8453], ["O", 0.6274, 0.9582, 0.3505], ["Sr", 0.7074, 0.9651, 0.6997], ["O", 0.388, 0.5847, 0.8311], ["Sr", 0.1659, 0.8423, 0.533], ["O", 0.1413, 0.4744, 0.6126], ["Hf", 0.3427, 0.4139, 0.2055], ["O", 0.6065, 0.3813, 0.6585], ["O", 0.9683, 0.2916, 0.6707], ["Sr", 0.5161, 0.4113, 0.8412], ["O", 0.9639, 0.8736, 0.6153], ["O", 0.746, 0.861, 0.5314], ["O", 0.4176, 0.2475, 0.9098], ["O", 0.2338, 0.6938, 0.6715], ["Hf", 0.9588, 0.6353, 0.391], ["O", 0.7137, 0.7497, 0.2027], ["O", 0.419, 0.554, 0.2749], ["O", 0.6367, 0.0329, 0.0177], ["Sr", 0.2481, 0.6862, 0.241], ["Hf", 0.4514, 0.6115, 0.4322], ["O", 0.1377, 0.2599, 0.4871], ["Sr", 0.5479, 0.1069, 0.1925], ["O", 0.1817, 0.1598, 0.9109], ["Hf", 0.7695, 0.389, 0.005], ["O", 0.1524, 0.8662, 0.1671], ["O", 0.2254, 0.9016, 0.9603], ["Hf", 0.181, 0.4115, 0.4327], ["O", 0.4127, 0.2659, 0.1555], ["O", 0.0791, 0.9899, 0.3989], ["Sr", 0.0416, 0.4565, 0.1108], ["O", 0.4009, 0.0579, 0.0164], ["O", 0.9022, 0.5558, 0.2477], ["O", 0.9911, 0.6516, 0.5697], ["O", 0.186, 0.4735, 0.2629], ["O", 0.6721, 0.2193, 0.3287], ["O", 0.5194, 0.1342, 0.5121], ["Hf", 0.8194, 0.6394, 0.1205], ["O", 0.3598, 0.3762, 0.6937], ["O", 0.1241, 0.9743, 0.7317], ["O", 0.9876, 0.9317, 0.9599], ["O", 0.9332, 0.5397, 0.7454], ["O", 0.9504, 0.7506, 0.1045], ["Hf", 0.3019, 0.2121, 0.0324], ["Hf", 0.6671, 0.1016, 0.4417], ["Hf", 0.3158, 0.531, 0.6673], ["Sr", 0.5361, 0.6591, 0.1243], ["O", 0.1758, 0.64, 0.0386], ["O", 0.1774, 0.5065, 0.8197], ["Hf", 0.2805, 0.5354, 0.9587], ["Sr", 0.0153, 0.1201, 0.0519], ["O", 0.8756, 0.0512, 0.776], ["Hf", 0.3103, 0.9425, 0.1164], ["O", 0.5713, 0.1059, 0.7515], ["Hf", 0.5472, 0.1326, 0.9163], ["O", 0.7817, 0.1198, 0.5576], ["O", 0.2984, 0.1282, 0.6985], ["O", 0.5849, 0.4925, 0.4339], ["Hf", 0.8031, 0.6181, 0.8486], ["Sr", 0.2427, 0.1223, 0.3589], ["O", 0.8012, 0.4252, 0.5459], ["Hf", 0.0893, 0.798, 0.0098], ["O", 0.8892, 0.8005, 0.3487], ["O", 0.7847, 0.6483, 0.4619], ["O", 0.0915, 0.7306, 0.3585], ["O", 0.4804, 0.5959, 0.6092], ["O", 0.9214, 0.9981, 0.19], ["O", 0.3178, 0.51, 0.4899], ["Sr", 0.991, 0.1014, 0.5635], ["O", 0.3919, 0.9835, 0.2741], ["O", 0.5178, 0.9, 0.5823], ["O", 0.2316, 0.38, 0.0468], ["Hf", 0.6616, 0.5175, 0.5859], ["Sr", 0.1769, 0.289, 0.7334], ["Hf", 0.4321, 0.0444, 0.6398], ["O", 0.7083, 0.4863, 0.1296], ["O", 0.7216, 0.4695, 0.8566], ["O", 0.3295, 0.9851, 0.5052], ["Sr", 0.7647, 0.2549, 0.7193], ["O", 0.6586, 0.2657, 0.9406], ["O", 0.7248, 0.6989, 0.9781], ["Sr", 0.7525, 0.4121, 0.3289]]}, "structure_after_r2scan": {"lattice_angstrom": [[11.895, 0.087, 0.022], [0.087, 11.569, 0.085], [0.022, 0.085, 11.822]], "sites_fractional": [["O", 0.345, 0.7568, 0.4191], ["Hf", 0.9632, 0.4431, 0.5972], ["Hf", 0.0847, 0.624, 0.7353], ["Hf", 0.0163, 0.8959, 0.2796], ["O", 0.3768, 0.9188, 0.7652], ["O", 0.8321, 0.7983, 0.7743], ["O", 0.8841, 0.5386, 0.9867], ["Hf", 0.4492, 0.8913, 0.4137], ["Hf", 0.2469, 0.015, 0.8265], ["Sr", 0.4941, 0.7523, 0.7428], ["O", 0.2141, 0.1093, 0.1415], ["O", 0.0102, 0.4647, 0.428], ["Hf", 0.8444, 0.7515, 0.6029], ["Sr", 0.4591, 0.3244, 0.5257], ["O", 0.3233, 0.326, 0.3618], ["O", 0.4093, 0.5097, 0.0621], ["O", 0.3834, 0.793, 0.1235], ["O", 0.5564, 0.7381, 0.3811], ["Hf", 0.7146, 0.7991, 0.3698], ["O", 0.9057, 0.3055, 0.0521], ["Sr", 0.7936, 0.9136, 0.0584], ["Hf", 0.9686, 0.9168, 0.786], ["O", 0.7095, 0.6494, 0.69], ["O", 0.049, 0.7448, 0.848], ["O", 0.6215, 0.9578, 0.3504], ["Sr", 0.7118, 0.9718, 0.6947], ["O", 0.3869, 0.5906, 0.8299], ["Sr", 0.1711, 0.8429, 0.5301], ["O", 0.1392, 0.4737, 0.6134], ["Hf", 0.3409, 0.412, 0.2073], ["O", 0.6086, 0.381, 0.6601], ["O", 0.9717, 0.293, 0.6714], ["Sr", 0.5181, 0.4155, 0.8395], ["O", 0.9671, 0.8703, 0.6159], ["O", 0.7508, 0.8709, 0.5242], ["O", 0.4248, 0.2548, 0.9168], ["O", 0.2195, 0.6923, 0.666], ["Hf", 0.9561, 0.6356, 0.3877], ["O", 0.7155, 0.751, 0.2023], ["O", 0.4178, 0.5505, 0.2776], ["O", 0.6346, 0.0376, 0.0314], ["Sr", 0.2464, 0.6846, 0.2411], ["Hf", 0.4502, 0.6094, 0.4317], ["O", 0.1419, 0.2583, 0.4897], ["Sr", 0.544, 0.1065, 0.2001], ["O", 0.1876, 0.1611, 0.9087], ["Hf", 0.7702, 0.389, 0.0024], ["O", 0.1496, 0.8665, 0.1669], ["O", 0.2197, 0.9043, 0.9624], ["Hf", 0.1824, 0.4123, 0.436], ["O", 0.4079, 0.2615, 0.1582], ["O", 0.0803, 0.9909, 0.3972], ["Sr", 0.0424, 0.4577, 0.1086], ["O", 0.4002, 0.0544, 0.0114], ["O", 0.8994, 0.5539, 0.247], ["O", 0.9828, 0.6463, 0.5645], ["O", 0.1852, 0.4709, 0.2635], ["O", 0.6687, 0.2169, 0.3331], ["O", 0.5318, 0.129, 0.5272], ["Hf", 0.8184, 0.6393, 0.118], ["O", 0.3593, 0.3816, 0.6969], ["O", 0.1173, 0.9852, 0.7315], ["O", 0.983, 0.934, 0.9577], ["O", 0.93, 0.5419, 0.7442], ["O", 0.9494, 0.7488, 0.1041], ["Hf", 0.303, 0.2127, 0.0285], ["Hf", 0.671, 0.0968, 0.4454], ["Hf", 0.316, 0.5399, 0.6675], ["Sr", 0.5353, 0.6584, 0.132], ["O", 0.1744, 0.6407, 0.039], ["O", 0.1774, 0.5083, 0.8229], ["Hf", 0.2815, 0.5387, 0.9586], ["Sr", 0.0206, 0.1211, 0.048], ["O", 0.8729, 0.0538, 0.7735], ["Hf", 0.3074, 0.9424, 0.1145], ["O", 0.5604, 0.0811, 0.766], ["Hf", 0.5487, 0.1331, 0.9229], ["O", 0.7862, 0.1253, 0.5561], ["O", 0.3084, 0.1278, 0.7047], ["O", 0.5847, 0.4895, 0.4367], ["Hf", 0.8029, 0.6218, 0.8466], ["Sr", 0.2434, 0.1229, 0.3555], ["O", 0.8025, 0.4267, 0.5482], ["Hf", 0.0858, 0.7995, 0.011], ["O", 0.8872, 0.8031, 0.3469], ["O", 0.7804, 0.6506, 0.4604], ["O", 0.0886, 0.7287, 0.3565], ["O", 0.479, 0.5981, 0.6087], ["O", 0.9252, 0.0021, 0.1892], ["O", 0.3162, 0.5133, 0.4921], ["Sr", 0.9937, 0.104, 0.5627], ["O", 0.3892, 0.9809, 0.2715], ["O", 0.5205, 0.8892, 0.5784], ["O", 0.2331, 0.3818, 0.046], ["Hf", 0.6622, 0.518, 0.5846], ["Sr", 0.1796, 0.2897, 0.7327], ["Hf", 0.4315, 0.0305, 0.6418], ["O", 0.709, 0.4842, 0.1283], ["O", 0.7191, 0.4751, 0.8568], ["O", 0.3344, 0.9884, 0.5023], ["Sr", 0.7739, 0.2588, 0.7192], ["O", 0.6638, 0.2653, 0.934], ["O", 0.726, 0.7044, 0.9759], ["Sr", 0.7503, 0.4098, 0.3299]]}, "run_times": ["r²SCAN and HSE06 on the channel's crystal in our DFT code (8 atoms): 8 s on 16 vCPUs (Intel Xeon).", "melt, quench and vibrations of the glass with PET-MAD, 6 runs (104 atoms): 1,737 to 2,028 s each on 4 vCPUs (AMD EPYC).", "r²SCAN relaxation of the glass in our DFT code, 6 runs (104 atoms): 332 to 779 s each on 16 vCPUs (Intel Xeon).", "levels of the glass in our DFT code, once with HSE06 and twice with dielectric-dependent PBE0, 6 runs (104 atoms): 710 to 1,059 s each on 16 vCPUs (Intel Xeon).", "melt and quench of the insulator on the channel with PET-MAD, 10 runs (271 atoms): 1,146 to 1,581 s each on 16 vCPUs (AMD EPYC).", "r²SCAN relaxation of the stack in our DFT code, 10 runs (367 atoms): 189 to 1,115 s each on 16 vCPUs (Intel Xeon)."]}